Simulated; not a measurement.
{"formula": "ZnBeSe2", "space_group": "Pmc2_1", "property": "band gap", "method": {"name": "HSE06, without phonons or spin–orbit coupling, but for the values that name the coupling", "program": "dft", "known_error": "In our tests on 150 semiconductors to which it gave 1 to 4 eV, HSE06 missed the measured gap by 0.3 eV on average, and was up to about 1 eV too narrow in ionic ones."}, "notes": ["In our tests on 16 gaps under 4 eV, HSE06 with the coupling was 0.2 eV narrower than measured on average, and it can be 1 eV narrower in an ionic crystal."], "structure": {"cell": {"a": 3.802, "b": 6.64, "c": 6.288}, "sites": [["Zn", "2a", 0, 0.171, 0], ["Be", "2b", 0.5, 0.3395, 0.4964], ["Se", "2a", 0, 0.1822, 0.3883], ["Se", "2b", 0.5, 0.3525, 0.8543]], "relaxed_in": "r²SCAN", "starting_structure": "a calculated one from the Alexandria database"}, "values": {"band_gap_eV": 3.47, "gap_type": "direct", "valence_top_at": "Γ", "conduction_bottom_at": "Γ", "least_direct_gap_eV": 3.47, "band_gap_with_spin_orbit_eV": 3.39}, "ground_state": {"method": "r²SCAN", "program": "dft", "energy_above_hull_meV_per_atom": 23, "band_gap_eV": 2.98, "magnetic_order": "none"}, "notes_on_the_results": {"notes": ["The gap with spin–orbit coupling is HSE06's, less the 0.08 eV that the coupling takes from the gap in r²SCAN on this structure."]}, "run_times": {"this_property": ["HSE06 single point with band energies (8 atoms, 54 k-points, bands at 5 k-points): 20 s on 16 vCPUs (AMD EPYC).", "r²SCAN+SOC single point with band energies (8 atoms, 54 k-points, with a search for the band edges over many further k-points): 21 s on 16 vCPUs (AMD EPYC).", "Together these used 11 vCPU-minutes.", "Of these, the runs added for a study of the band edges with spin–orbit coupling (methods run: r²SCAN+SOC) used 5.6 vCPU-minutes.", "A calculation may also rest on runs that weren't added for it."]}}